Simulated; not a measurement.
{"formula": "BaAgAu2Si", "space_group": "P4/mmm", "property": "orbital make-up of the electronic states", "method": {"name": "r²SCAN, with Löwdin's projections of the states", "program": "our DFT code", "known_error": "In our tests on 61 crystals, our DFT code and VASP agreed within 0.05 eV on a centre and 1 point on a share nine times in ten, but another choice of orbitals often changes a share by 10 to 60% of itself, and typically moves a centre by 0.1 eV, or by 0.3 for an early metal's d and 0.7 for a metal's p."}, "notes": ["Our DFT code projects the states on free atoms' orbitals, made orthogonal by Löwdin's method, and our own script averages over energy, so counts and shares are approximate.", "A shell's centre is the mean energy of the middle 80% of its filled states, over all its element's atoms, and its marks are the means around their 10% and 90% points. Its count includes its share of the bonds, so a formally empty shell has one too.", "Energies are from the Fermi level, and states are counted down to −12 eV, or −17 for Ba 5p and Si 3p. A shell may have gaps between its marks, so its centre is a mean and needn't be a level. Weight in a distant band can pull a mark far out, and the centre too.", "Densities of states are of both spins, and are converged to about 5%, except beside narrow peaks and in dips. Those at the Fermi level are averaged over about 0.1 eV, so beside a steep edge they take in its tail.", "The empty d shell of Ba is projected on for the shares, and not for the counts.", "The d shell of Ba is wide enough to take in part of the neighbours' states, so its weight at the Fermi level can be too high.", "These states are calculated without spin–orbit coupling, which would split Au 5d and Ba 5p."], "caution": "Some of these results are doubtful; see the notes after them.", "values": {"filled_shells": {"Ba 5p": {"electrons_per_atom": 6.0, "centre_eV": -14.4, "lower_mark_eV": -14.5, "upper_mark_eV": -14.3}, "Ag 4d": {"electrons_per_atom": 9.8, "centre_eV": -5.52, "lower_mark_eV": -6.5, "upper_mark_eV": -4.6}, "Au 5d": {"electrons_per_atom": 9.7, "centre_eV": -4.87, "lower_mark_eV": -6.0, "upper_mark_eV": -4.0}, "Si 3p": {"electrons_per_atom": 3.5, "centre_eV": -3.93, "lower_mark_eV": -6.9, "upper_mark_eV": -1.3}}, "states_at_the_fermi_level_per_eV_per_atom": 0.31, "mean_states_per_eV_per_atom_in_ranges_from_the_fermi_level": {"−1.5 to 0 eV": 0.22, "−0.3 to 0 eV": 0.29, "0 to 0.3 eV": 0.37, "0 to 1.5 eV": 0.52}, "shares_at_the_fermi_level_percent": {"Ba 5d": 31, "Si 3p": 13, "Au 5d": 5, "Ag 4d": 1, "the rest": 49}, "states_at_the_fermi_level_per_eV_per_atom_of_its_element": {"Ba 5d": 0.48, "Ag 4d": 0.022, "Au 5d": 0.037, "Si 3p": 0.2}}, "structure": {"cell": {"a": 4.992, "c": 4.894}, "sites": [["Ba", "1a", 0, 0, 0], ["Ag", "1c", 0.5, 0.5, 0], ["Au", "2e", 0, 0.5, 0.5], ["Si", "1d", 0.5, 0.5, 0.5]], "relaxed_in": "r²SCAN", "starting_structure": "a calculated one from the Alexandria database"}, "ground_state": {"method": "r²SCAN", "program": "our DFT code", "energy_above_hull_meV_per_atom": 133, "magnetic_order": "none"}, "notes_on_the_results": {"notes": ["Within 1.5 eV of the Fermi level the density of states, per eV and atom and averaged over about 0.1 eV, is highest (0.72) at +0.95 eV. Within 1.5 eV of the Fermi level it is lowest (0.16) at −0.90 eV.", "The rest of the states lies in shells that aren't named, such as most elements' outer s, or in no orbital, as between the atoms. At the Fermi level it is so large that the named shells are a poor description. Most metals' empty p shells aren't projected on, so their neighbours' counts and shares take in part of that weight."]}, "run_times": {"this_property": ["Our DFT code, r²SCAN single point with density of states, 2 runs (5 atoms, 7×7×7 k-mesh, 2,366-point k-mesh for the density of states): 41 to 42 s each on 4 vCPUs (Intel Xeon).", "Of these, the runs added for the analysis of the shells (methods run: r²SCAN) used 2.7 vCPU-minutes.", "Of these, the runs added for the analysis of the Fermi level (methods run: r²SCAN) used 2.8 vCPU-minutes.", "A calculation may also rest on runs that weren't added for it."]}}